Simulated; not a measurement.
{"material": "P6₃/mmc CrSb(10-11) on Fm-3m HfN(100)", "family": "joints between two conductors", "design": {"substrate": "HfN", "film": "CrSb", "fit": 1}, "method": "One abrupt interface between two stoichiometric slabs in vacuum, at 0 K, with the film strained to the substrate. Indices are on the axes of each space group's standard setting. Each crystal was relaxed beforehand in r²SCAN+rVV10 in VASP. The learned potential PET-MAD ranked its faces and endings, and with D3 chose the arrangement, and but for magnetic metals and some other magnets set the film's thinning and inner displacements and each slab's far face, which DFT holds as they are. r²SCAN+rVV10 in our DFT code (PAW, 480 eV, dipole correction) relaxed up to 6 Å on each side of the interface, and the same atoms of each slab alone, for up to three pairs of endings. The values are those of the pair with the highest work of separation less the cost of its two cuts, which is the potential's less what the bare slabs gain in DFT.", "check_against_measurements": {"summary": "The works were compared with published values for 30 pairs. The 6 pairs of solid elements, whose values rest on estimated surface energies, were 0.27 J/m² off (root mean square), but the 24 of a metal on a carbide, nitride or boride, mostly measured as liquid drops and then raised by 28% (the median by which the solid metals' calculated surface energies exceed their liquids' measured surface tensions), were 1.3 J/m² too high on average, and their differences hardly beat predicting none (1.15 against 1.26 J/m²). The work functions of 41 faces, nearly all of elements, were 0.31 eV off, and 0.11 eV too low on average. Works between other compounds, and the distance, are unchecked. About a fifth of the library was added after this comparison: most of its magnets, ordered alloys and semimetals, every crystal of over 24 atoms, and those with Pr, Nd or a noble gas.", "properties": {"work of separation": {"bar": "missed, with an error in a change of 1.18 J/m², against a bar of 0.45 and 1.44 for predicting no change", "least_change_taken_as_resolved": "1.45 J/m²"}, "contact potential": {"bar": "missed, with an error in a change of 0.41 eV, against a bar of 0.30 and 0.82 for predicting no change", "least_change_taken_as_resolved": "0.45 eV"}}}, "warnings": ["r²SCAN often makes a magnetic metal's moments too large, as it may CrSb's.", "Nothing tests how far the two crystals would react in time, or whether this interface could be grown. Other faces, endings or oxygen contents can give very different values."], "substrate": {"formula": "HfN", "space_group": "Fm-3m", "lattice_lengths_A": [4.514, 4.514, 4.514], "face": "(100)", "cells_in_the_ending": 1, "outer_planes_before_relaxing": "HfN, HfN at 2.3 Å", "on_the_relaxed_bare_face": "each element's outermost atom lies at a depth of 0.0 Å for N and 0.2 Å for Hf", "bare_work_function_eV": 2.17}, "film": {"formula": "CrSb", "space_group": "P6_3/mmc", "lattice_lengths_A": [4.161, 4.161, 5.501], "face": "(10-11)", "cells_in_the_ending": 1, "outer_planes_before_relaxing": "Cr, CrSb at 1.4 Å, Sb at 1.8 Å", "on_the_relaxed_bare_face": "each element's outermost atom lies at a depth of 0.0 Å for Cr and 1.2 Å for Sb", "space_group_note": "The group is that without the spins. The cell was relaxed in a magnetic order of lower symmetry.", "note": "The lattice lengths are the unstrained crystal's, and the bare levels the strained film's.", "bare_work_function_eV": 3.54}, "fit": "3 cells of CrSb(10-11) on 8 of HfN(100), with [01-1-1] along [001], in 81.5 Å² and 144 atoms; the film is strained by +2.3% and −2.9% in the plane and +0.4% along its normal", "values": {"work_of_separation_J_per_m2": 2.1, "shortest_distance_across_A": 2.03, "contact_potential_eV": 1.37}, "standard_errors": {}, "definitions": {"work_of_separation_J_per_m2": "The energy to part the interface into two relaxed slabs, with the film still strained.", "shortest_distance_across_A": "The shortest distance between an atom of the substrate and one of the film.", "contact_potential_eV": "The film's work function less the substrate's, on the bare faces that join."}, "search": ["the learned potential PET-MAD, with D3's dispersion, relaxed 32 placings of 2 pairs of endings, and has a work of separation of 2.84 J/m² for this one", "HfN ends, before relaxing and in one cell of its face, in HfN, HfN at 2.3 Å", "CrSb ends, before relaxing and in one cell of its face, in Cr, CrSb at 1.4 Å, Sb at 1.8 Å", "the potential has no spin, and was given V in place of Cr", "in the search, magnetic CrSb kept its bulk's structure throughout"], "other_endings": ["in the same DFT with CrSb ending in CrSb, Sb at 0.5 Å, Cr at 1.8 Å, which ranks 0.12 J/m² behind: contact potential +2.60 eV and work of separation 2.00 J/m², with a bare work function of 4.77 eV for CrSb and Cr–N nearest across (its joined cell's furthest atom, of Sb, moved 0.27 Å)"], "bonding": "shortest distance across 2.03 Å (Cr–N, the film's atom first); contacts within 1.17 times their covalent radii and 0.7 Å of both atoms' shortest: Cr–N 3.7 per nm² at 2.03–2.10 Å, Cr–Hf 9.8 per nm² at 2.76–3.47 Å, Sb–Hf 4.9 per nm² at 3.17–3.41 Å", "magnetism": ["bulk CrSb is antiferromagnetic, with 3.4 µB on Cr, which came lowest from 6 collinear starts in VASP's r²SCAN before it was relaxed, by 107 meV for each magnetic atom; longer and non-collinear orders weren't tried, and the real crystal's may differ", "in our DFT code's spheres, which differ from VASP's, its magnetic atoms nearest the interface have 2.4 to 2.8 µB on Cr, against 3.8 µB on Cr at the bare face; inside the slab they have 3.2 µB on Cr", "CrSb's cells are counted as magnetic ones, and its slab's moments needn't cancel", "with spins started as in the bulk, the joined cell has −1.8 µB, and its parts −2.4"], "moments_of_the_structures_atoms_bohr_magnetons": [0.0, -0.0, -0.0, 0.0, 0.0, 0.0, 0.0, -0.0, 0.0, 0.01, 0.01, -0.01, 0.0, -0.0, -0.0, 0.0, -0.0, 0.0, 0.0, -0.0, -0.0, 0.01, 0.01, -0.01, -0.0, -0.0, -0.0, 0.0, 0.0, 0.0, 0.0, -0.01, -0.02, 0.01, 0.01, -0.01, 0.0, -0.0, -0.0, 0.0, -0.0, 0.0, 0.01, -0.01, -0.02, 0.01, 0.0, -0.01, -0.0, -0.0, -0.0, 0.0, 0.0, 0.0, 0.01, -0.01, -0.02, 0.01, 0.0, -0.01, -0.0, -0.0, -0.0, 0.0, 0.0, 0.0, 0.0, -0.0, -0.0, 0.01, 0.01, 0.05, -0.0, -0.0, -0.0, 0.0, 0.0, 0.0, 0.0, -0.0, 0.01, 0.01, 0.01, -0.0, 0.0, -0.0, -0.0, 0.0, -0.0, 0.0, 0.0, -0.0, -0.0, 0.01, 0.01, -0.01, -0.1, -3.52, 0.09, 3.04, 0.01, -3.16, 0.02, 3.19, -0.03, -3.19, 0.0, 3.24, -0.01, -3.14, 0.01, 2.78, -0.11, -3.52, 0.08, 3.04, 0.01, -3.15, 0.01, 3.17, -0.01, -3.12, 0.0, 3.24, 0.03, -3.14, -0.02, 2.77, -0.11, -3.52, 0.08, 3.03, 0.01, -3.15, 0.01, 3.17, -0.01, -3.11, 0.01, 3.15, 0.03, -2.95, -0.02, 2.44], "structure": {"cell_A": [[6.384, 6.384, 0.0], [-6.384, 6.384, 0.0], [0.0, 0.0, 38.4]], "symbols": "Hf N Hf N Hf N Hf N Hf N Hf N Hf N Hf N Hf N Hf N Hf N Hf N Hf N Hf N Hf N Hf N Hf N Hf N Hf N Hf N Hf N Hf N Hf N Hf N Hf N Hf N Hf N Hf N Hf N Hf N Hf N Hf N Hf N Hf N Hf N Hf N Hf N Hf N Hf N Hf N Hf N Hf N Hf N Hf N Hf N Hf N Hf N Hf N Sb Cr Sb Cr Sb Cr Sb Cr Sb Cr Sb Cr Sb Cr Sb Cr Sb Cr Sb Cr Sb Cr Sb Cr Sb Cr Sb Cr Sb Cr Sb Cr Sb Cr Sb Cr Sb Cr Sb Cr Sb Cr Sb Cr Sb Cr Sb Cr", "substrate_atoms": 96, "positions_from_the_learned_potential_A": [[-1.59, 4.79, 7.38], [-3.19, 3.19, 7.18], [-3.19, 3.19, 9.54], [-1.59, 4.79, 9.52], [-1.6, 4.79, 11.79], [-3.19, 3.19, 11.79], [-3.19, 3.2, 14.05], [-1.59, 4.79, 14.04], [-1.53, 4.79, 16.3], [-3.18, 3.2, 16.31], [-3.06, 3.22, 18.5], [-1.54, 4.79, 18.51], [-1.59, 7.98, 7.38], [-3.19, 6.38, 7.18], [-3.19, 6.38, 9.54], [-1.59, 7.98, 9.52], [-1.6, 7.98, 11.79], [-3.19, 6.38, 11.79], [-3.19, 6.38, 14.05], [-1.59, 7.98, 14.02], [-1.59, 7.98, 16.27], [-3.18, 6.38, 16.31], [-3.06, 6.36, 18.51], [-1.6, 8.0, 18.45], [-4.78, 7.98, 7.38], [-6.38, 6.38, 7.18], [-6.38, 6.38, 9.54], [-4.78, 7.98, 9.52], [1.6, 1.6, 11.79], [0.0, 0.0, 11.79], [-0.0, 0.0, 14.05], [-4.79, 7.98, 14.06], [1.58, 1.61, 16.35], [0.0, 12.77, 16.3], [6.27, 6.34, 18.51], [-4.78, 7.88, 18.56], [1.6, 4.79, 7.38], [0.01, 3.19, 7.18], [0.0, 3.19, 9.54], [1.6, 4.79, 9.52], [1.6, 4.79, 11.79], [0.0, 3.19, 11.79], [0.0, 3.2, 14.04], [1.59, 4.79, 14.06], [1.57, 4.78, 16.38], [0.01, 3.18, 16.39], [-0.01, 3.11, 18.94], [1.55, 4.79, 18.49], [1.6, 7.98, 7.38], [0.01, 6.38, 7.18], [0.0, 6.38, 9.54], [1.6, 7.98, 9.52], [1.6, 7.98, 11.79], [0.0, 6.38, 11.79], [0.0, 6.38, 14.04], [1.6, 7.98, 14.06], [1.58, 7.98, 16.35], [0.01, 6.4, 16.39], [-0.0, 6.47, 18.9], [1.6, 8.1, 18.56], [-4.78, 4.79, 7.38], [0.01, 9.58, 7.18], [0.0, 9.57, 9.54], [-4.78, 4.79, 9.52], [-4.79, 4.79, 11.79], [-0.0, 9.58, 11.79], [-0.0, 9.58, 14.05], [-4.78, 4.79, 14.05], [-4.78, 4.79, 16.32], [0.0, 9.58, 16.3], [-0.11, 9.62, 18.5], [-4.76, 4.79, 18.64], [-1.59, 11.17, 7.38], [-3.19, 9.58, 7.18], [-3.19, 9.57, 9.54], [-1.59, 11.17, 9.52], [4.79, 4.79, 11.79], [3.19, 3.19, 11.79], [3.18, 3.19, 14.05], [4.79, 4.79, 14.01], [4.75, 4.79, 16.26], [3.17, 3.19, 16.39], [-3.18, 9.56, 18.69], [4.75, 4.79, 18.45], [-1.59, 1.6, 7.38], [3.2, 6.38, 7.18], [3.19, 6.38, 9.54], [-1.59, 1.6, 9.52], [-1.6, 1.6, 11.79], [3.19, 6.38, 11.79], [3.18, 6.38, 14.05], [-1.59, 1.6, 14.02], [-1.59, 1.6, 16.27], [3.17, 6.39, 16.39], [3.2, 6.41, 18.67], [4.79, 7.96, 18.46], [0.48, 11.19, 31.22], [-1.27, 9.06, 30.97], [3.36, 4.81, 30.71], [0.96, 9.06, 29.45], [-1.43, 9.06, 28.19], [3.2, 4.81, 27.94], [1.44, 11.19, 27.69], [-0.96, 11.19, 26.43], [3.03, 4.81, 25.17], [1.28, 11.19, 24.92], [-0.48, 9.06, 24.66], [-2.87, 9.06, 23.4], [1.12, 11.19, 22.14], [-0.64, 9.06, 21.89], [3.99, 4.81, 21.64], [1.6, 9.06, 20.38], [0.48, 2.68, 31.22], [5.11, 6.93, 30.97], [3.36, 9.06, 30.71], [-5.42, 6.93, 29.45], [4.95, 6.93, 28.19], [3.2, 9.06, 27.94], [1.44, 2.68, 27.69], [-0.96, 2.68, 26.43], [3.03, 9.06, 25.17], [1.28, 2.68, 24.92], [-0.48, 0.55, 24.66], [3.51, 6.93, 23.4], [1.12, 2.68, 22.14], [5.75, 6.93, 21.89], [-2.39, 2.68, 21.64], [-4.79, 6.93, 20.38], [0.48, 6.93, 31.22], [-1.27, 4.81, 30.97], [-3.03, 6.93, 30.71], [0.96, 4.81, 29.45], [-1.43, 4.81, 28.19], [-3.19, 6.93, 27.94], [1.44, 6.93, 27.69], [-0.96, 6.93, 26.43], [-3.35, 6.93, 25.17], [1.28, 6.93, 24.92], [-0.48, 4.81, 24.66], [-2.87, 4.81, 23.4], [1.12, 6.93, 22.14], [-0.64, 4.81, 21.89], [-2.39, 6.93, 21.64], [1.6, 4.81, 20.38]], "relaxed_positions_A": [[-1.59, 4.79, 7.38], [-3.19, 3.19, 7.18], [-3.19, 3.19, 9.54], [-1.59, 4.79, 9.52], [-1.6, 4.79, 11.79], [-3.19, 3.19, 11.79], [-3.18, 3.19, 14.07], [-1.6, 4.79, 13.97], [-1.56, 4.79, 16.25], [-3.19, 3.19, 16.36], [-3.15, 3.22, 18.53], [-1.6, 4.79, 18.47], [-1.59, 7.98, 7.38], [-3.19, 6.38, 7.18], [-3.19, 6.38, 9.54], [-1.59, 7.98, 9.52], [-1.6, 7.98, 11.79], [-3.19, 6.38, 11.79], [-3.18, 6.39, 14.07], [-1.6, 7.98, 13.97], [-1.59, 7.98, 16.25], [-3.19, 6.39, 16.36], [-3.15, 6.36, 18.53], [-1.6, 8.0, 18.45], [-4.78, 7.98, 7.38], [-6.38, 6.38, 7.18], [-6.38, 6.38, 9.54], [-4.78, 7.98, 9.52], [1.6, 1.6, 11.79], [0.0, 0.0, 11.79], [-0.01, -0.0, 14.07], [-4.79, 7.98, 14.01], [1.59, 1.62, 16.31], [0.0, 12.77, 16.37], [6.35, 6.35, 18.55], [-4.79, 7.95, 18.53], [1.6, 4.79, 7.38], [0.01, 3.19, 7.18], [0.0, 3.19, 9.54], [1.6, 4.79, 9.52], [1.6, 4.79, 11.79], [0.0, 3.19, 11.79], [-0.0, 3.2, 14.07], [1.6, 4.79, 14.02], [1.57, 4.79, 16.34], [0.0, 3.18, 16.47], [-0.03, 3.16, 18.79], [1.59, 4.79, 18.53], [1.6, 7.98, 7.38], [0.01, 6.38, 7.18], [0.0, 6.38, 9.54], [1.6, 7.98, 9.52], [1.6, 7.98, 11.79], [0.0, 6.38, 11.79], [-0.0, 6.38, 14.07], [1.6, 7.98, 14.01], [1.59, 7.96, 16.31], [0.0, 6.4, 16.47], [-0.03, 6.41, 18.78], [1.6, 8.01, 18.53], [-4.78, 4.79, 7.38], [0.01, 9.58, 7.18], [0.0, 9.57, 9.54], [-4.78, 4.79, 9.52], [-4.79, 4.79, 11.79], [0.0, 9.58, 11.79], [-0.01, 9.58, 14.07], [-4.79, 4.79, 13.97], [-4.78, 4.79, 16.23], [0.0, 9.58, 16.37], [-0.03, 9.61, 18.55], [-4.78, 4.79, 18.43], [-1.59, 11.17, 7.38], [-3.19, 9.58, 7.18], [-3.19, 9.57, 9.54], [-1.59, 11.17, 9.52], [4.79, 4.79, 11.79], [3.19, 3.19, 11.79], [3.19, 3.2, 14.08], [4.79, 4.79, 13.96], [4.76, 4.79, 16.23], [3.18, 3.19, 16.45], [-3.18, 9.56, 18.67], [4.8, 4.79, 18.44], [-1.59, 1.6, 7.38], [3.2, 6.38, 7.18], [3.19, 6.38, 9.54], [-1.59, 1.6, 9.52], [-1.6, 1.6, 11.79], [3.19, 6.38, 11.79], [3.19, 6.37, 14.08], [-1.6, 1.6, 13.97], [-1.59, 1.6, 16.25], [3.18, 6.39, 16.45], [3.21, 6.4, 18.67], [4.79, 7.96, 18.45], [0.53, 11.18, 31.19], [-1.22, 9.05, 30.94], [3.41, 4.79, 30.69], [1.01, 9.05, 29.43], [-1.38, 9.05, 28.17], [3.24, 4.79, 27.91], [1.49, 11.18, 27.66], [-0.91, 11.18, 26.4], [3.1, 4.79, 25.11], [1.31, 11.18, 24.8], [-0.42, 9.05, 24.66], [-2.82, 9.05, 23.36], [1.21, 11.18, 21.93], [-0.56, 9.04, 21.8], [4.06, 4.8, 21.54], [1.61, 8.63, 20.53], [0.53, 2.67, 31.19], [5.16, 6.92, 30.94], [3.41, 9.05, 30.69], [-5.37, 6.92, 29.43], [5.0, 6.92, 28.17], [3.24, 9.05, 27.91], [1.49, 2.67, 27.66], [-0.91, 2.67, 26.4], [3.08, 9.06, 25.11], [1.32, 2.68, 24.94], [-0.42, 0.54, 24.66], [3.57, 6.93, 23.36], [1.08, 2.79, 22.27], [5.83, 6.93, 21.8], [-2.31, 2.69, 21.54], [-4.78, 7.33, 20.53], [0.53, 6.92, 31.19], [-1.22, 4.79, 30.94], [-2.98, 6.92, 30.69], [1.01, 4.79, 29.43], [-1.38, 4.79, 28.17], [-3.14, 6.92, 27.91], [1.49, 6.92, 27.66], [-0.91, 6.92, 26.4], [-3.31, 6.91, 25.11], [1.32, 6.91, 24.94], [-0.46, 4.79, 24.69], [-2.84, 4.79, 23.33], [1.08, 6.8, 22.27], [-0.61, 4.79, 21.8], [-2.31, 6.9, 21.54], [1.57, 4.79, 20.55]], "largest_force_eV_per_A": 0.068}, "run_times": ["structure search with the learned potential PET-MAD and D3 (144 atoms): 145 s on 16 vCPUs (AMD EPYC).", "r²SCAN+rVV10 relaxation of a slab in our DFT code, 5 runs (48 to 144 atoms): 71 to 2,451 s each on 16 vCPUs (AMD EPYC).", "r²SCAN+rVV10 single point of a slab in our DFT code, 2 runs (144 atoms): 506 to 562 s each on 60 vCPUs (AMD EPYC, Intel Xeon).", "r²SCAN+rVV10 single point of a slab in our DFT code, 3 runs (48 to 96 atoms): 55 to 175 s each on 16 vCPUs (AMD EPYC)."]}